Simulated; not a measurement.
{"formula": "Sr3Cu2Ge3", "space_group": "Cmcm", "property": "Bader charges", "method": {"name": "r²SCAN, with Bader's analysis of the density", "program": "our DFT code", "known_error": "In our tests on over 100 crystals, our DFT code's and VASP's mean charges of an element differed by 0.01 e in the median, and by about 0.3 e at most, in perchlorates, where our DFT code's match a calculation with all the electrons."}, "notes": ["Sites are numbered by element in the order of the structure's list, and are given only where an element's atoms differ by 0.05 e or more.", "A Bader charge is not an oxidation state: in a salt it's usually smaller, and in an alloy it also counts how the atoms share the space.", "Our own script averages the atoms' charges, and gives any maximum of the density on a bond between two like atoms of a non-metal or metalloid to those atoms.", "Electrons between the atoms, as in an electride, count as an atom's unless the density has a maximum there."], "values": {"mean_charges_e": {"Sr": 1.37, "Cu": -0.45, "Ge": -1.07}, "charges_of_unlike_sites_e": {"Sr1": 1.32, "Sr2": 1.39, "Ge1": -1.37, "Ge2": -0.92}, "mean_basin_volumes_Å3": {"Sr": 20.2, "Cu": 21.1, "Ge": 31.3}}, "structure": {"cell": {"a": 4.243, "b": 11.557, "c": 16.06}, "sites": [["Sr", "4c", 0, 0.0532, 0.25], ["Sr", "8f", 0, 0.3484, 0.0945], ["Cu", "8f", 0, 0.3623, 0.6195], ["Ge", "4c", 0, 0.7616, 0.25], ["Ge", "8f", 0, 0.0738, 0.0551]], "relaxed_in": "r²SCAN", "starting_structure": "a calculated one from the Alexandria database"}, "ground_state": {"method": "r²SCAN", "program": "our DFT code", "energy_above_hull_meV_per_atom": 38, "magnetic_order": "none"}, "run_times": {"this_property": ["Our DFT code, r²SCAN single point with Bader charges (16 atoms, 288 k-points): 17 s on 16 vCPUs (AMD EPYC)."]}}